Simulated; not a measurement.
{"formula": "Pt2Ag8Au", "space_group": "C2/m", "property": "relaxed structure and formation energy", "method": {"name": "r²SCAN", "program": "our DFT code", "known_error": "On alloys and other crystals with few anions or none in our tests, it missed measured formation enthalpies by 0.05 eV per atom and volumes by 1.5% on average. Its competing phases and elements may have used any of our builds. Put on one zero, their energies agreed within 0.13 meV per atom in nine of ten, but about one magnetic run in fifty ended in another state."}, "notes": ["A learned potential took the relaxation's first steps, and DFT finished it. No distortion of lower symmetry was looked for, except any that an order of spins or orbitals brings, so the crystal may be unstable against one.", "The values with spin–orbit coupling rest on a further run, with no atom moved. All the others leave it out. In our tests on six compounds, our DFT code and VASP differed by 0.01 eV per atom on average in the coupling's effect on the formation energy.", "The hull is built from a list of measured and predicted phases of these elements, in the same method. Most of those were relaxed by a learned potential and then loosely by DFT, which in a few left the potential's cell as it was.", "In our tests the cohesive energies of 22 transition metals missed by 0.4 eV per atom on average, and a compound carries its elements' errors in proportion.", "The states at the Fermi level are averaged over about 0.1 eV.", "A label such as Ag1 counts that element's sites, in the structure's order.", "The formation energy is relative to fcc Pt, fcc Ag and fcc Au.", "Our list of phases has no other structure of this formula, so none was compared."], "structure": {"cell": {"a": 14.686, "b": 4.08, "c": 6.387, "beta": 104.61}, "sites": [["Pt", "4i", 0.2716, 0, 0.369], ["Ag", "4i", 0.0927, 0, 0.4583], ["Ag", "4i", 0.184, 0, 0.9105], ["Ag", "4i", 0.3626, 0, 0.8136], ["Ag", "4i", 0.4519, 0, 0.2721], ["Au", "2a", 0, 0, 0]], "relaxed_in": "r²SCAN", "before_relaxation": {"source": "a calculated one from the Alexandria database", "space_group": "C2/m", "cell": {"a": 14.922, "b": 4.097, "c": 6.459, "beta": 104.45}, "sites": [["Pt", "4i", 0.2715, 0, 0.3699], ["Ag", "4i", 0.0929, 0, 0.458], ["Ag", "4i", 0.1839, 0, 0.9107], ["Ag", "4i", 0.3623, 0, 0.8134], ["Ag", "4i", 0.4518, 0, 0.2721], ["Au", "2a", 0, 0, 0]]}}, "values": {"formation_energy_eV_per_atom": -0.03, "energy_above_hull_meV_per_atom": 24, "cohesive_energy_eV_per_atom": 3.46, "band_gap_eV": 0.0, "states_at_fermi_level_per_eV_per_atom": 0.3, "unenhanced_sommerfeld_coefficient_mJ_per_K2_per_mol_of_atoms": 0.71, "density_g_per_cm3": 13.0, "volume_Å3_per_atom": 16.83, "magnetic_order": "none", "formation_energy_with_spin_orbit_eV_per_atom": -0.019, "band_gap_with_spin_orbit_eV": 0.0, "states_at_fermi_level_with_spin_orbit_per_eV_per_atom": 0.31, "dimensions_of_bonding": 3, "is_polar": false, "nearest_neighbours_Å": {"Pt–Pt": 2.81, "Pt–Ag": 2.82, "Ag–Ag": 2.84, "Ag–Au": 2.88}, "neighbours": {"Pt": "2 Pt at 2.81 Å and 10 Ag at 2.82 to 2.89 Å [cuboctahedron]", "Ag1": "3 Pt (1 at 2.83 and 2 at 2.87 Å), 8 Ag at 2.85 to 2.93 Å and 1 Au at 2.90 Å [cuboctahedron]", "Ag2": "8 Ag at 2.84 to 2.89 Å, 3 Pt at 2.89 Å and 1 Au at 2.90 Å [cuboctahedron]", "Ag3": "3 Pt (1 at 2.82 and 2 at 2.87 Å), 7 Ag at 2.84 to 2.91 Å and 2 Au at 2.90 Å [cuboctahedron]", "Ag4": "9 Ag at 2.85 to 2.93 Å, 1 Pt at 2.87 Å and 2 Au at 2.88 Å [cuboctahedron]", "Au": "12 Ag (4 at 2.88 and 8 at 2.90 Å) [cuboctahedron]"}, "lowest_mixture_of_other_formulas": [{"formula": "PtAg2", "space_group": "P-3m1", "share_of_atoms": 0.491, "formation_energy_eV_per_atom": -0.057, "structure_is_from": "Alexandria"}, {"formula": "Ag3Au", "space_group": "Pm-3m", "share_of_atoms": 0.364, "formation_energy_eV_per_atom": -0.059, "structure_is_from": "the Materials Project"}, {"formula": "PtAg7", "space_group": "Fm-3m", "share_of_atoms": 0.145, "formation_energy_eV_per_atom": -0.026, "structure_is_from": "Alexandria"}], "energy_above_that_mixture_meV_per_atom": 24}, "notes_on_the_results": {"notes": ["No lower state came from starting with parallel or opposed spins."]}, "run_times": {"relaxation_and_ground_state": ["The learned potential PET-MAD, first guess at the structure, which DFT may not use (11 atoms): 15 s on 4 vCPUs (AMD EPYC).", "Our DFT code, r²SCAN single point, 4 runs (11 atoms): from 21 s (200 k-points, light settings) to 28 s (72 k-points, spin-polarised) on 4 vCPUs (Intel Xeon), summing to 92 s.", "Our DFT code, r²SCAN single point, 9 runs: from 7 s (11 atoms, 200 k-points, spin-polarised, light settings) to 38 s (22 atoms, 120 k-points, spin-polarised, light settings) on 16 vCPUs, summing to 2.7 min.", "Our DFT code, r²SCAN relaxation (11 atoms, 225 k-points, 5 steps): 17 s on 16 vCPUs (Intel Xeon).", "Our DFT code, r²SCAN single point with band energies (11 atoms, 240 k-points, bands at 348 k-points): 12 s on 16 vCPUs (AMD EPYC).", "Our DFT code, r²SCAN single point with density of states (11 atoms, 135 k-points, 1,080-point k-mesh for the density of states): 16 s on 16 vCPUs (AMD EPYC).", "Our DFT code, r²SCAN+SOC single point with density of states (11 atoms, 135 k-points, 1,080-point k-mesh for the density of states): 91 s on 16 vCPUs (Intel Xeon).", "Together these used 86 vCPU-minutes."]}}